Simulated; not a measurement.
{"formula": "La5AuS4", "space_group": "C2/m", "property": "optical response and colour of a metal", "method": {"name": "r²SCAN+rVV10", "program": "dft", "known_error": "In our tests on 21 metals, its reflectance near 633 nm missed the measured one by 4 percentage points in the median, but by 19 to 28 in copper, TiN and AuAl₂, and in an earlier test by 38 in VN."}, "notes": ["The spectrum is that of independent particles, without local fields or spin–orbit coupling. The free electrons' damping isn't calculated, but taken as 0.1 eV. The transitions between bands are smeared by 0.1 eV, and their lifetimes, which would smooth peaks and dips, are left out.", "A reflectance is a flat surface's at normal incidence, and the colour is that of its mirror reflection in daylight. They and ε are means over polarisations. The film is free-standing and has that mean ε, and the sunlight is AM1.5G. The sphere is far smaller than the wavelength, and a value for a range is a mean over photon energy. The dip is the lowest clear local minimum from 390 to 750 nm, and its place is only rough.", "r²SCAN+rVV10 misplaces the f levels of La, so the transitions from or to them are unreliable.", "The lowest plasmon is taken as the first energy at which ε₁ rises through zero with an ε₂ under 2, or under 5 if that zero is sharp. The strongest peak of energy loss can lie far higher. Over 8 eV ε₁ often grazes zero, so the plasmon can be many eV wide, and another zero could have counted. Its energy hasn't been tested against measurement."], "values": {"unscreened_plasma_energy_of_free_electrons_eV": 2.48, "least_unscreened_plasma_energy_over_polarisations_eV": 1.93, "polarisation_of_plasmon_and_onset": "in the direction in which the crystal conducts best", "lowest_plasmon_eV": 11.9, "interband_onset_eV": null, "reflectance_percent": {"450 nm": 16, "550 nm": 29, "633 nm": 53, "650 nm": 57}, "permittivity_at_633_nm": {"ε1": -3.5, "ε2": 3.9}, "dip_in_reflectance": {"wavelength_nm": 480, "reflectance_percent": 14}, "interband_ε2": {"0.5 eV": 48, "0.75 eV": 42, "1 eV": 30, "1.25 eV": 19, "1.5 eV": 9.2, "2 eV": 3.7, "3 eV": 3.9, "5 eV": 5.6}, "plasmonic_quality_−ε1/ε2_at_633_nm": 0.88, "colour_CIELAB": {"L*": 63, "a*": 20, "b*": 27, "C*": 33}, "sunlight_absorbed_by_an_opaque_piece_percent": 48, "daylight_through_a_10_nm_film_percent": 71, "width_of_hyperbolic_range_eV": 0.0, "absorption_of_a_small_sphere_in_water_um2_per_um3": {"400 to 700 nm": 31, "700 to 1350 nm": 9.6}, "mean_interband_ε2_from_800_to_2500_nm": 29}, "structure": {"cell": {"a": 14.041, "b": 4.162, "c": 10.331, "beta": 119.75}, "sites": [["La", "2a", 0, 0, 0], ["La", "4i", 0.2028, 0, 0.809], ["La", "4i", 0.3944, 0, 0.6034], ["Au", "2c", 0, 0, 0.5], ["S", "4i", 0.2018, 0, 0.2953], ["S", "4i", 0.4021, 0, 0.1001]], "relaxed_in": "r²SCAN+rVV10", "starting_structure": "a calculated one from the Alexandria database"}, "ground_state": {"method": "r²SCAN+rVV10", "program": "dft", "energy_above_hull_meV_per_atom": 47, "magnetic_order": "none"}, "notes_on_the_results": {"notes": ["The free electrons' plasma energy is 2.48 eV (2.9 along b, 2.6 at 3° from a and 1.9 nearly perpendicular to the ab plane). The plasmon is given for light polarised in the direction in which the crystal conducts best. That polarisation's ε₁ first rises through zero at 2.29 eV, but with an ε₂ of 2.9 that is too damped to count as a plasmon. With such a loss a zero counts only if its width is under a fifth of its energy, and this one's width is 0.71 eV. The lowest zero that is sharp, or has little loss, is the plasmon at 11.90 eV.", "Up to 8 eV, the mean ε₂ of the transitions between bands has local peaks of 4.1 at 3.2 eV and 8.2 at 5.8 eV. For light polarised in the direction in which the crystal conducts best, the ε₂ of the transitions between bands is already over 1 at 0.3 eV, the lowest energy that is looked at, so no onset is given. A clear window, in which it stays under 1 just above the plasmon, is looked for only where the plasmon lies under 5 eV.", "At 633 nm, depending on the polarisation, the reflectance runs from 50 to 57%, a contrast of 7 points.", "Between 0.5 and 5 eV, a small sphere of it in water absorbs with its most prominent peak at 2.02 eV, where its cross-section for each volume is 55 μm² per μm³ and ε is −2.5 + 3.5i for the polarisation that absorbs most. The sphere's plasmon needs ε₁ near −3.5 and a small ε₂.", "From 0.3 eV, the lowest energy that is looked at, to 0.75 eV, ε₁ is negative for one polarisation and positive for another. But to count as hyperbolic it has to be larger in size than ε₂ in both, and no such range is 0.05 eV wide. Within that stretch it comes nearest at 0.56 eV, where ε is −31 + 45i at 21° from a and 20 + 49i at 51° from c."]}, "run_times": {"this_property": ["r²SCAN+rVV10 single point with independent-particle optics (10 atoms, 240 k-points, 183 bands, k·p interpolation between the k-points): 72 s on 16 vCPUs (AMD EPYC)."]}}